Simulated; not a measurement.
{"formula": "Sc5Ga2Ge", "space_group": "I4/mcm", "property": "plasma frequency and Fermi velocity", "method": {"name": "r²SCAN", "program": "The DFT code and BoltzTraP2 26.3.1", "known_error": "In our tests on 28 metals, its plasma frequencies missed the measured ones by 13% in the median and were mostly too high, most of all in the magnets Fe and FeSn, at 1.7 and 2.6 times the measured."}, "notes": ["BoltzTraP2 interpolated the bands from 452 irreducible k-points. The sums over the Fermi surface are at 300 K, without spin–orbit coupling. The plasma frequency is Drude's, unscreened. All electrons are taken to have one mean free path λ, which isn't calculated. Correlations that make electrons heavier are left out.", "These are the figures of the magnetic order that is given, and can change much with that order."], "caution": "The crystal's structure or ground state is in some doubt; see the notes after the results.", "structure": {"cell": {"a": 7.209, "c": 12.589}, "sites": [["Sc", "4c", 0, 0, 0], ["Sc", "16l", 0.1638, 0.6638, 0.1483], ["Ga", "8h", 0.3701, 0.8701, 0], ["Ge", "4a", 0, 0, 0.25]], "relaxed_in": "r²SCAN", "starting_structure": "a calculated one from the Alexandria database"}, "values": {"plasma_frequency_eV": 1.84, "rms_fermi_velocity_1e5_m_per_s": 1.99, "resistivity_times_mean_free_path_1e-16_ohm_m2": 32.1, "lowest_plasma_frequency_eV": 1.77, "highest_plasma_frequency_eV": 1.87, "resistivity_times_mean_free_path_along_best_axis_1e-16_ohm_m2": 31.4, "resistivity_times_mean_free_path_along_worst_axis_1e-16_ohm_m2": 33.8, "spin_polarisation_of_current_percent": 11}, "ground_state": {"method": "r²SCAN", "program": "dft", "energy_above_hull_meV_per_atom": 40, "magnetic_order": "ferromagnetic", "kind_of_order_is_decided_in_this_method": false}, "notes_on_the_results": {"notes": ["The plasma frequency is 1.87 eV in the ab plane and 1.77 along c, with a root mean square of 1.84.", "The resistivity times λ is 31.4 × 10⁻¹⁶ Ω m² in the ab plane and 33.8 along c, with a harmonic mean of 32.1.", "The mean plasma frequency is 1.37 eV for the majority spin and 1.23 eV for the minority spin, which add in squares. In these sums the two spins have 0.45 and 0.21 states per eV and atom, with root-mean-square velocities of 1.79 and 2.35 × 10⁵ m/s. With one relaxation time, the current's spin polarisation is 11%, in favour of the majority spin.", "The remaining notes are on the crystal's structure and ground state.", "The magnetic order is undecided, since the lowest states are too close to rank with confidence. DFT often gives a metal weak moments that the real one lacks, so this one's may not be real."]}, "run_times": {"this_property": ["r²SCAN single point with band energies, 7 runs (16 atoms, 288 k-points, spin-polarised): from 36 s (bands at 30 k-points) to 1.7 min (bands at 320 k-points) on 16 vCPUs (AMD EPYC), summing to 7.0 min.", "BoltzTraP2, band interpolation and Boltzmann transport, 4 runs (16 atoms): from 5 s (20 bands, 30 irreducible k-points) to 9 s (21 bands, 452 irreducible k-points) on 4 vCPUs (AMD EPYC), summing to 26 s.", "Together these used 1.9 vCPU-hours."]}}